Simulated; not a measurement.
{"formula": "AgTaO2F2", "space_group": "P2_1/m", "property": "lattice thermal conductivity", "of": {"temperature_K": 300}, "method": {"name": "the phonons' Boltzmann equation with three-phonon, four-phonon and isotope scattering, and wave-like tunnelling between branches, on forces from r²SCAN", "program": "The DFT code, phono3py 4.13 and FourPhonon 1.3, with our own scripts for the force constants", "known_error": "In our tests near 300 K, some in PBEsol, crystals that were too anharmonic for this method or had imaginary modes came out at 0.3 to 4 times the measured value."}, "notes": ["The crystal is taken as perfectly ordered, and any mixing of its elements on one kind of site, as in a solid solution, would usually lower the conductivity, and greatly if their masses differ widely.", "Wavevectors q are in the reciprocal axes of the conventional cell.", "The values leave out spin–orbit coupling.", "The remaining notes are on the crystal's structure and ground state.", "r²SCAN puts Cu's and Ag's filled d levels too high, so such a compound's gap is typically 0.8 to 1.5 eV too narrow, and can close."], "caution": "Some of these results are doubtful; see the notes after them.", "structure": {"cell": {"a": 6.184, "b": 3.795, "c": 7.375, "beta": 86.86}, "sites": [["Ag", "2e", 0.1228, 0.25, 0.3874], ["Ta", "2e", 0.3448, 0.25, 0.8616], ["O", "2e", 0.1549, 0.25, 0.6881], ["O", "2e", 0.5944, 0.25, 0.0902], ["F", "2e", 0.1421, 0.25, 1.0703], ["F", "2e", 0.6052, 0.25, 0.6981]], "relaxed_in": "r²SCAN", "starting_structure": "a calculated one from the Open Quantum Materials Database"}, "values": {"conductivity_W_per_m_K": null}, "ground_state": {"method": "r²SCAN", "program": "dft", "energy_above_hull_meV_per_atom": 19, "magnetic_order": "none"}, "notes_on_the_results": {"notes": ["The conductivity isn't settled, since the calculation gives its phonons a mean width of 10.5% of their frequencies, which is too wide for the method, whose limit is 8%. That width may be the method's error, since the crystal has stiff bonds, with phonons up to 923 cm⁻¹, and where such bonds swing, as in a molecular ion, this method can overstate four-phonon scattering. Without four-phonon scattering, whose calculated rates are unsure once they are so high, the mean width would be 6.4%. The fitted force constants give no imaginary phonon.", "The solution itself came to 1.11 W/(m K), as a mean over directions. That and the figures below may be far off, and count as no values. In our tests, crystals that were too anharmonic mostly came out at 0.4 to 0.9 times their measured conductivities, but CuI at 4 times. The force constants were fitted to the forces in 118 randomly displaced supercells, with Born charges found by perturbation theory with r²SCAN.", "By direction, the solution came to 0.54 W/(m K) along a, 1.97 along b and 0.84 along c, and its principal values are 0.52, 0.84 and 1.97. The lowest lies 9° from the normal to b and c.", "The heat capacity is 2.36 MJ/(m³ K). In displacements as large as classical thermal motion's, the cubic forces are 17% of the harmonic ones. The strongest bonds set that figure, which says little of a loosely held atom. Over all the modes, most of which carry little heat, the phonons' widths are on average 10.5% of their frequencies, and would be 6.4% without four-phonon scattering. Four-phonon collisions make 23% of the scattering of those that carry the heat.", "Half of the heat is carried by phonons below 261 cm⁻¹, and nine tenths below 702, in a spectrum that reaches 923 and whose widest gap runs from 780 to 833. Half is carried by free paths of over 1.2 nm, in modes that hold 7.0% of the heat capacity. Half is carried by phonons that are faster than 2.2 km/s, and half by those that live longer than 0.44 ps. These medians follow whichever modes still carry the heat, so more scattering can raise them. Those figures are of the mean over directions. In the worst one, half of the heat is carried by modes that hold 1.4% of the heat capacity, and the carriers' velocities have a median component that way of 1.0 km/s, and their lifetimes a median of 0.56 ps. In the best, those are 5.3%, 2.4 km/s and 0.42 ps.", "By frequency, in steps of 100 cm⁻¹ from zero, the shares of the heat are 26, 18, 13, 11, 4, 5, 13 and 8%, with 3% above 800. By branch, counted from the lowest at each wavevector, the first 6 carry 4, 5, 6, 4, 4 and 2%, and the other 30 together 77%.", "These are the 8 modes with the largest shares of the heat on this mesh of 637 wavevectors, each with its number of equivalent wavevectors, its frequency, speed and lifetime, and their joint share: branch 3 at q = (1/7, 0, 0), ×2, 22 cm⁻¹, 2.8 km/s, 7.6 ps, 1.2%; branch 4 at q = (1/7, 0, −1/7), ×2, 33 cm⁻¹, 3.1 km/s, 5.0 ps, 0.8%; branch 33 at q = (1/7, 1/13, 0), ×4, 662 cm⁻¹, 13 km/s, 0.36 ps, 0.7%; branch 2 at q = (0, 0, 1/7), ×2, 10 cm⁻¹, 1.6 km/s, 12 ps, 0.5%; branch 33 at q = (0, 1/13, 1/7), ×4, 662 cm⁻¹, 12 km/s, 0.31 ps, 0.5%; branch 33 at q = (1/7, 1/13, 1/7), ×4, 619 cm⁻¹, 12 km/s, 0.25 ps, 0.5%; branch 34 at q = (1/7, 1/13, −1/7), ×4, 691 cm⁻¹, 11 km/s, 0.37 ps, 0.5%; branch 1 at q = (0, 1/13, 0), ×2, 11 cm⁻¹, 1.7 km/s, 8.8 ps, 0.4%. The modes nearest Γ also stand for the longer waves that the mesh misses, so their shares, and those of the lowest frequencies, depend on the mesh. The four-phonon rates are sampled at random, so the lifetime and share of a mode that is scattered mostly that way can be far off.", "It would be 29% higher without four-phonon scattering, the same with one isotope of each element, and 3% lower by relaxation times, which treat every collision as resisting the flow. Tunnelling between modes gives 31% of it, or 0.35 W/(m K), which is left out of the shares of the heat above. In grains of 100 nm, whose walls scatter every phonon, it is 1.10 W/(m K), or 99% as much. That includes 0.35 W/(m K) of tunnelling, which was calculated again with the walls' scattering added to the modes' widths. Of the heat in those grains, tunnelling aside, half is carried below 264 cm⁻¹ and nine tenths below 703, and the lowest three branches carry 13%. With tunnelling, the conductivity within such a grain is 0.52 W/(m K) along a, 1.95 along b and 0.82 along c. Tunnelling isn't calculated again for the mean values without four-phonon scattering and with one isotope of each element, but is held at 0.35 W/(m K).", "By the fitted force constants, the lowest optical mode at Γ is 34 cm⁻¹, moving the atoms mostly along b, with 69% of its kinetic energy on Ag and 24% on Ta; and the lowest mode of the waves that double the cell, at q = (1/2, 0, 1/2), is 15 cm⁻¹, moving the atoms mostly along b, with 63% of its kinetic energy on Ag and 27% on Ta. Under 40 cm⁻¹ the fit can be off by tens of cm⁻¹, and can hide a weak instability. A mode can be low because its atoms are heavy, so these shares needn't show which atom is held most loosely.", "At 300 K its phonons are strongly damped. Heat then also shifts their frequencies, which is left out, and can change the value by a third or more. The widths and the four-phonon share may be too high, and the conductivity too low, since the crystal has stiff bonds, with phonons up to 923 cm⁻¹, and where such bonds swing, as in a molecular ion, this method can overstate four-phonon scattering.", "A separate calculation of its harmonic spectrum, by frozen waves, found no imaginary mode at its own wavevectors.", "The remaining notes are on the crystal's structure and ground state.", "The crystal's relaxation moved far from the starting structure."]}, "run_times": {"this_property": ["Drawing of randomly displaced supercells: 1 s on 4 vCPUs (AMD EPYC).", "r²SCAN single point, 86 runs: from 14 s (48 atoms, 4 k-points) to 31 s (48 atoms, 8 k-points) on 4 vCPUs, summing to 29 min.", "r²SCAN single point, 36 runs: from 8 s (36 atoms, 18 k-points) to 17 s (60 atoms, 10 k-points) on 16 vCPUs, summing to 6.6 min.", "r²SCAN DFPT permittivity and Born charges with their ground state (12 atoms, 60 k-points, further k-points of its own for the field's response): 17 s on 16 vCPUs (AMD EPYC).", "phono3py and FourPhonon, phonon Boltzmann transport with three-phonon scattering and randomly sampled four-phonon processes, after a fit of force constants to given forces (12 atoms, 637 three-phonon q-points): 4.5 min on 16 vCPUs (AMD EPYC).", "Together these used 5.0 vCPU-hours."]}}